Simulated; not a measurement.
{"material": "amorphous Hf₀.₆La₀.₄O₁.₃₁N₀.₃₃ on GaN", "family": "amorphous insulators on GaN and silicon carbide", "design": {"channel": "GaN", "host": "Hf", "guest": "La", "share": 0.4, "nitrogen": 0.2}, "what": "one cell of amorphous Hf₀.₆La₀.₄O₁.₃₁N₀.₃₃", "formula": "Hf23La15N13O49", "method": "Quenched from the melt with the learned potential PET-MAD, which also gave the vibrations, and relaxed with its cell in r²SCAN (our DFT code). The gap with vibrations is from one snapshot, so its difference from the gap at rest is noisy. A gap is at Γ. It passes over one filled level for every 20 anions, and up to as many empty ones that are spread over fewer than ten atoms. The optical permittivity is from r²SCAN in VASP.", "check_against_measurements": {"summary": "Barriers for holes were compared with 18 photoemission values from three groups, mostly of simple oxides on GaN. A change of insulator within one group's values was 0.63 eV off, against 1.03 eV for predicting no change, but among the metal oxides alone it was hardly better than predicting no change. Barriers for electrons failed the same check (1.6 eV off, no better than no change), and oxynitrides, the interface's own dipole and the other properties are unchecked.", "properties": {"barrier for holes": {"bar": "missed, with an error in a change of 0.63 eV, where 0.5 was allowed and predicting no change gives 1.03", "least_change_taken_as_resolved": "0.65 eV"}}, "failed": {"barrier for electrons": "an error in a change of 1.63 eV, against a bar of 0.50 and 1.60 for predicting no change"}}, "known_limit": "Against 12 measured cases on GaN and SiC, ten of this method's conduction edges were within about 0.8 eV, as often high as low. MgO's was about 3 eV too low, and that of an oxide of Al and Ti 1.5 eV too high. So a change in the barrier for electrons between insulators was no better than predicting none.", "caveats": ["By our own rule, a cell is partly crystallised if its cations' strongest Bragg peak is over half a perfect crystal's. Glassy ones have 0.15 to 0.4 of it, and some lie between.", "The hybrid's gaps of these glasses can miss those of real films by about 2 eV either way. Silica's is 9.9 eV against a measured 8.9 (Afanas'ev and Stesmans, 2000), and MgO's barriers on GaN are 2.3 eV for holes and 0.1 for electrons, against a measured 1.2 and 2.8 (Supardan and colleagues, 2019)."], "quench_ps": 14.1, "partly_crystallised": false, "density_g_cm3": 8.237, "optical_permittivity_zz": 4.945, "gap_ev": {"r2scan": 3.23, "hse06": 4.074, "dielectric_dependent_pbe0": 4.44, "dielectric_dependent_pbe0_with_vibrations": 4.362}, "cations": {"Hf": {"anions_around": 5.957, "median_bond_angstrom": 2.119}, "La": {"anions_around": 7.6, "median_bond_angstrom": 2.559}}, "largest_force_left_ev_angstrom": 0.048, "structure_from_learned_potential": {"lattice_angstrom": [[11.343, 0.0, 0.0], [0.0, 11.343, 0.0], [0.0, 0.0, 11.343]], "sites_fractional": [["O", 0.5238, 0.0493, 0.4426], ["Hf", 0.3418, 0.0779, 0.8449], ["Hf", 0.9528, 0.9291, 0.8947], ["O", 0.1132, 0.8852, 0.3363], ["Hf", 0.9661, 0.6552, 0.666], ["N", 0.927, 0.7072, 0.2194], ["O", 0.1151, 0.6036, 0.7454], ["Hf", 0.4765, 0.966, 0.5934], ["O", 0.8983, 0.0338, 0.209], ["La", 0.4863, 0.6735, 0.1303], ["Hf", 0.0089, 0.7436, 0.4023], ["O", 0.0304, 0.2106, 0.2193], ["O", 0.6199, 0.7717, 0.8626], ["O", 0.2054, 0.3197, 0.0401], ["N", 0.4475, 0.9681, 0.9541], ["Hf", 0.2687, 0.8651, 0.9832], ["O", 0.5805, 0.5736, 0.556], ["O", 0.2341, 0.9307, 0.8028], ["Hf", 0.8772, 0.4563, 0.4092], ["O", 0.9654, 0.3055, 0.4469], ["O", 0.7601, 0.6606, 0.6474], ["Hf", 0.7226, 0.4796, 0.6811], ["O", 0.4414, 0.8317, 0.7077], ["O", 0.7601, 0.4123, 0.0508], ["O", 0.9759, 0.0905, 0.9791], ["N", 0.9756, 0.5746, 0.4924], ["O", 0.7622, 0.3963, 0.533], ["O", 0.9876, 0.3323, 0.9762], ["O", 0.3254, 0.6118, 0.5443], ["La", 0.5804, 0.4203, 0.3944], ["La", 0.18, 0.4844, 0.4586], ["La", 0.3043, 0.7929, 0.3635], ["O", 0.963, 0.0807, 0.5049], ["O", 0.4559, 0.5285, 0.2679], ["O", 0.1943, 0.198, 0.5322], ["O", 0.7517, 0.1644, 0.6117], ["La", 0.0959, 0.0051, 0.1714], ["O", 0.4231, 0.5, 0.0181], ["Hf", 0.6277, 0.178, 0.7315], ["O", 0.3228, 0.8158, 0.1491], ["O", 0.9093, 0.769, 0.8068], ["O", 0.3048, 0.4164, 0.7362], ["O", 0.463, 0.6026, 0.7651], ["La", 0.3393, 0.1412, 0.3933], ["Hf", 0.7795, 0.7144, 0.9224], ["O", 0.9483, 0.0177, 0.74], ["La", 0.125, 0.0002, 0.6072], ["Hf", 0.6254, 0.9536, 0.8938], ["Hf", 0.6781, 0.701, 0.434], ["O", 0.6019, 0.8236, 0.5473], ["Hf", 0.4282, 0.4943, 0.6325], ["La", 0.3772, 0.3624, 0.169], ["O", 0.6958, 0.682, 0.0869], ["Hf", 0.8115, 0.5659, 0.1658], ["N", 0.4319, 0.1327, 0.686], ["N", 0.0446, 0.7962, 0.5787], ["La", 0.5691, 0.3878, 0.9316], ["La", 0.9253, 0.2492, 0.6454], ["N", 0.9132, 0.6001, 0.9941], ["N", 0.1838, 0.1877, 0.7818], ["O", 0.2048, 0.3747, 0.2881], ["N", 0.6336, 0.9932, 0.722], ["La", 0.2382, 0.513, 0.9091], ["Hf", 0.1164, 0.1965, 0.9434], ["O", 0.7633, 0.2489, 0.2977], ["O", 0.938, 0.4506, 0.2354], ["Hf", 0.9075, 0.154, 0.3525], ["O", 0.903, 0.4768, 0.729], ["Hf", 0.0409, 0.686, 0.0878], ["Hf", 0.6309, 0.124, 0.3219], ["La", 0.7923, 0.1825, 0.0708], ["Hf", 0.8676, 0.4444, 0.9093], ["Hf", 0.0821, 0.3748, 0.1641], ["Hf", 0.5759, 0.7225, 0.7006], ["O", 0.2889, 0.7101, 0.9128], ["N", 0.6304, 0.0459, 0.162], ["N", 0.7335, 0.5508, 0.3324], ["O", 0.412, 0.2166, 0.9344], ["Hf", 0.2986, 0.2569, 0.6572], ["O", 0.1445, 0.5421, 0.0986], ["N", 0.3142, 0.9389, 0.5137], ["La", 0.7651, 0.8762, 0.2091], ["N", 0.7913, 0.8996, 0.9722], ["N", 0.082, 0.8494, 0.0145], ["O", 0.5876, 0.7668, 0.302], ["O", 0.5663, 0.3732, 0.6993], ["Hf", 0.4811, 0.1128, 0.0745], ["O", 0.7101, 0.5484, 0.8554], ["O", 0.3521, 0.124, 0.192], ["O", 0.5607, 0.2759, 0.0996], ["O", 0.2192, 0.0609, 0.9973], ["La", 0.2545, 0.7484, 0.697], ["O", 0.1608, 0.6541, 0.3563], ["O", 0.3751, 0.3623, 0.517], ["La", 0.802, 0.9531, 0.5832], ["O", 0.8237, 0.7968, 0.4217], ["O", 0.6491, 0.1379, 0.9112], ["O", 0.7653, 0.0343, 0.3923], ["O", 0.7636, 0.3174, 0.8012], ["O", 0.5015, 0.253, 0.3313]]}, "structure_after_r2scan": {"lattice_angstrom": [[10.974, 0.086, -0.215], [0.086, 11.519, 0.25], [-0.215, 0.25, 11.421]], "sites_fractional": [["O", 0.4886, 0.0237, 0.419], ["Hf", 0.3381, 0.0654, 0.8263], ["Hf", 0.9647, 0.9264, 0.8936], ["O", 0.1096, 0.9098, 0.3533], ["Hf", 0.9708, 0.6578, 0.6668], ["N", 0.9206, 0.7119, 0.2253], ["O", 0.1254, 0.6215, 0.7607], ["Hf", 0.4766, 0.9651, 0.5905], ["O", 0.888, 0.029, 0.2108], ["La", 0.4762, 0.662, 0.1326], ["Hf", 0.01, 0.7568, 0.4008], ["O", 0.0139, 0.2066, 0.2152], ["O", 0.6314, 0.7799, 0.862], ["O", 0.213, 0.3162, 0.0386], ["N", 0.4487, 0.963, 0.9426], ["Hf", 0.2761, 0.8609, 0.9877], ["O", 0.5835, 0.5659, 0.5589], ["O", 0.2176, 0.9241, 0.8095], ["Hf", 0.899, 0.4668, 0.4164], ["O", 0.9484, 0.2972, 0.4339], ["O", 0.7711, 0.6598, 0.6323], ["Hf", 0.73, 0.4778, 0.6867], ["O", 0.4538, 0.8379, 0.719], ["O", 0.7537, 0.4225, 0.0542], ["O", 0.9857, 0.0844, 0.9784], ["N", 0.0121, 0.5824, 0.4887], ["O", 0.7878, 0.4073, 0.5448], ["O", 0.9865, 0.3278, 0.9868], ["O", 0.3268, 0.6269, 0.528], ["La", 0.5964, 0.4051, 0.4128], ["La", 0.2171, 0.514, 0.3909], ["La", 0.3389, 0.8158, 0.3671], ["O", 0.9482, 0.0779, 0.5016], ["O", 0.4336, 0.5181, 0.2848], ["O", 0.1704, 0.2083, 0.5414], ["O", 0.743, 0.178, 0.6084], ["La", 0.0938, 0.0032, 0.1734], ["O", 0.4344, 0.4932, 0.0205], ["Hf", 0.6202, 0.1785, 0.7251], ["O", 0.3398, 0.8316, 0.1545], ["O", 0.9127, 0.7699, 0.8096], ["O", 0.3124, 0.4183, 0.7473], ["O", 0.4511, 0.6107, 0.7555], ["La", 0.312, 0.1645, 0.3986], ["Hf", 0.7929, 0.7195, 0.9332], ["O", 0.9456, 0.016, 0.7374], ["La", 0.1191, 0.9927, 0.5987], ["Hf", 0.6311, 0.9557, 0.8917], ["Hf", 0.6779, 0.6938, 0.4436], ["O", 0.5996, 0.8176, 0.5523], ["Hf", 0.4208, 0.4995, 0.6278], ["La", 0.3856, 0.3572, 0.171], ["O", 0.6908, 0.6842, 0.0914], ["Hf", 0.8126, 0.5655, 0.1693], ["N", 0.417, 0.1327, 0.6628], ["N", 0.0238, 0.806, 0.5778], ["La", 0.5632, 0.3787, 0.9213], ["La", 0.9377, 0.2396, 0.6338], ["N", 0.9268, 0.596, 0.0126], ["N", 0.1737, 0.1868, 0.7802], ["O", 0.2101, 0.3373, 0.2874], ["N", 0.6317, 0.9991, 0.7177], ["La", 0.2359, 0.519, 0.9144], ["Hf", 0.123, 0.1954, 0.9436], ["O", 0.7375, 0.2365, 0.2827], ["O", 0.958, 0.459, 0.2463], ["Hf", 0.8887, 0.1505, 0.3466], ["O", 0.9149, 0.485, 0.7445], ["Hf", 0.0632, 0.6845, 0.1256], ["Hf", 0.5999, 0.1119, 0.305], ["La", 0.7892, 0.1725, 0.0676], ["Hf", 0.8693, 0.4517, 0.9202], ["Hf", 0.0791, 0.3624, 0.1591], ["Hf", 0.5847, 0.7175, 0.7104], ["O", 0.3138, 0.7038, 0.9472], ["N", 0.6167, 0.0356, 0.1471], ["N", 0.7391, 0.5482, 0.3397], ["O", 0.4193, 0.2043, 0.9007], ["Hf", 0.2861, 0.2674, 0.6609], ["O", 0.1636, 0.528, 0.1201], ["N", 0.3064, 0.9138, 0.537], ["La", 0.7535, 0.8704, 0.2097], ["N", 0.803, 0.8982, 0.9753], ["N", 0.0899, 0.8431, 0.031], ["O", 0.5653, 0.7557, 0.3151], ["O", 0.563, 0.3734, 0.6863], ["Hf", 0.4577, 0.1037, 0.0619], ["O", 0.7109, 0.5676, 0.8446], ["O", 0.359, 0.1219, 0.2042], ["O", 0.5494, 0.2586, 0.0897], ["O", 0.2407, 0.0649, 0.9987], ["La", 0.2691, 0.7525, 0.6938], ["O", 0.1618, 0.6929, 0.3005], ["O", 0.3541, 0.376, 0.5183], ["La", 0.8013, 0.9477, 0.5828], ["O", 0.8192, 0.7967, 0.4164], ["O", 0.6618, 0.1356, 0.8995], ["O", 0.7406, 0.0317, 0.3891], ["O", 0.7583, 0.3349, 0.8129], ["O", 0.4928, 0.2547, 0.3485]]}, "run_times": ["r²SCAN and HSE06 on the channel's crystal in our DFT code (4 atoms): 11 s on 16 vCPUs (Intel Xeon).", "melt, quench and vibrations of the glass with PET-MAD, 6 runs (100 atoms): 1,857 to 4,046 s each on 4 vCPUs (AMD EPYC).", "r²SCAN relaxation of the glass in our DFT code, 6 runs (100 atoms): 203 to 809 s each on 16 vCPUs (Intel Xeon).", "levels of the glass in our DFT code, once with HSE06 and twice with dielectric-dependent PBE0, 6 runs (100 atoms): 715 to 841 s each on 16 vCPUs (Intel Xeon).", "melt and quench of the insulator on the channel with PET-MAD, 10 runs (282 atoms): 498 to 2,034 s each on 16 vCPUs (AMD EPYC, Intel Xeon).", "r²SCAN relaxation of the stack in our DFT code, 10 runs (372 atoms): 534 to 1,043 s each on 16 vCPUs (AMD EPYC, Intel Xeon)."]}